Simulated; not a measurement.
{"formula": "BeSiAsP", "space_group": "I2_12_12_1", "property": "doping limits", "method": {"name": "r²SCAN supercells of the charged native defects, at one k-point, corrected for their size, and set against HSE06's band edges", "program": "VASP 6.6.1, with our DFT code for the band edges and the permittivity, and pydefect 0.10.1 for the correction", "known_error": "Where two crystals' limits differed by 0.75 eV or more, the one with the lower value had reached the higher measured carrier density in 26 of 26 p-type pairs, mostly against three oxides, and 36 of 47 n-type ones, and in wide gaps the limits can be too hopeful by 0.7 eV or more."}, "notes": ["The limits are from vacancies of Be, Si, As and P; interstitial Be, Si, As and P; the antisites P on Be, P on Si, As on Be, As on Si, Be on P, Be on As, Si on Be, Be on Si, Si on P and Si on As. Net charges are in brackets, with any spin. With its electrons paired, each is taken at its usual charges, or, if it has none, at growing charges of both signs, up to one that is too great for it, and beyond 4 only as far as its ions' full charges lead. Unpaired electrons are tried where one of those states has a level for them. A listed state needn't be the defect's stable one anywhere in the gap, and at a high charge may include carriers that the host traps beside it. The supercell has 48 atoms, and its images lie 9.8 Å apart. There, at one mean-value k-point, away from Γ, VASP relaxed 113 defect structures with PBEsol, and then, with r²SCAN, each defect's best at each charge that it held. A relaxation stops, often at its first step in the second functional, once it is predicted to gain under 4 meV more in the first or 8 meV in the second, and that gain is counted. One that runs out of steps may have up to 50 meV left. The size correction (after Kumagai and Oba) uses a static permittivity of 10.1 to 10.5 by axis.", "A limit is the Fermi level at which the first of these native defects costs nothing, and says nothing of whether a dopant dissolves or is shallow.", "The remaining notes are on the crystal's structure and ground state.", "The gap in r²SCAN is typically 20 to 30% too narrow, by our tests."], "caution": "Some of these results are doubtful; see the notes after them.", "structure": {"cell": {"a": 5.221, "b": 5.233, "c": 10.416}, "sites": [["Be", "4c", 0, 0.25, 0.119], ["Si", "4c", 0, 0.25, 0.6213], ["As", "4a", 0.7692, 0, 0.25], ["P", "4b", 0.25, 0.0107, 0]], "relaxed_in": "r²SCAN", "starting_structure": "a calculated one from the Open Quantum Materials Database"}, "values": {"host_band_gap_eV": 1.53, "p_type_limit_above_valence_band_eV": -0.2, "n_type_limit_below_conduction_band_eV": -0.18, "growth_for_these_limits": "the best for each doping"}, "ground_state": {"method": "r²SCAN", "program": "our DFT code", "energy_above_hull_meV_per_atom": 8, "magnetic_order": "none"}, "notes_on_the_results": {"notes": ["Aligned by the mean electrostatic potential, HSE06's valence-band top lies 0.27 eV below r²SCAN's, and its conduction-band bottom 0.09 eV above r²SCAN's, whose gap is 1.17 eV with the supercell's settings. The chemical potentials are bounded by the crystal's competing phases, calculated in our DFT code with r²SCAN at 0 K. Any lower form of its own formula is ignored. These energies put the crystal 8 meV per atom above its competing phases of other formulas, which is within the functional's error, so it is taken as level with them, which narrows the chemical potentials' range or fixes them.", "p-type limit: −0.20 eV, counted from the valence-band top into the gap, and so inside the band. Only with the Fermi level there would Si on Be (2+) cost nothing. By HSE06's edges that is too near the edge to tell whether p-type doping is hindered. This is with chemical potentials, counted from the elements at 0 K, of −0.16 eV for Be, −0.47 eV for Si, −0.28 eV for As and −0.59 eV for P, in equilibrium with solid BeSiAs₂ from the Materials Project, solid BeSiP₂ from the Materials Project, solid BeAs₂ (structure by analogy) and solid Be₃P₂ (structure by analogy). The limit depends on how stable solid BeAs₂ and solid Be₃P₂ really are, for which only a predicted structure was used.", "In that growth, with the Fermi level at the valence-band top, the formation energies, in the order in which the donors would pin it, are 0.41 eV for Si on Be (2+), 0.37 eV for As on Si (+), 0.39 eV for P on Si (+), 1.09 eV for interstitial Be (2+), 1.99 eV for As on Be (3+), 2.09 eV for P on Be (3+), 1.98 eV for As on Be (2+, spin 1/2), 2.28 eV for P on Be (2+, spin 1/2), 5.60 eV for interstitial Si (4+), 4.28 eV for interstitial As (3+), 4.37 eV for interstitial P (3+), 4.84 eV for interstitial Si (3+, spin 1/2), 3.37 eV for interstitial Si (2+), 3.96 eV for interstitial P (2+, spin 1/2), 2.05 eV for the As vacancy (+), 2.09 eV for the P vacancy (+), 4.44 eV for interstitial As (2+, spin 1/2), 2.42 eV for Be on P (+), 2.42 eV for Be on As (+), 2.44 eV for As on Be (+), 2.89 eV for P on Be (+), 3.46 eV for interstitial P (+), 3.73 eV for interstitial As (+) and 4.75 eV for interstitial Si (+, spin 1/2). Where a defect costs more at a greater charge, by these energies it never takes that charge with the Fermi level in the gap. Si on Be (2+) has 2 P at 2.28 Å and 2 As at 2.34 Å, where Be had 2 P at 2.19 Å and 2 As at 2.24 Å.", "n-type limit: −0.18 eV, counted from the conduction-band bottom into the gap, and so inside the band. Only with the Fermi level there would Be on Si (2−) cost nothing. By HSE06's edges that is too near the edge to tell whether n-type doping is hindered. This is with chemical potentials, counted from the elements at 0 K, of −0.85 eV for Be, −0.16 eV for Si, −0.09 eV for As and −0.41 eV for P, in equilibrium with solid BeSiAs₂ from the Materials Project, solid BeSiP₂ from the Materials Project, solid SiAs (structure by analogy) and solid SiAs₂ from the Materials Project. The limit depends on how stable solid SiAs really is, for which only a predicted structure was used.", "In that growth, with the Fermi level at the conduction-band bottom, the formation energies, in the order in which the acceptors would pin it, are 0.37 eV for Be on Si (2−), 0.81 eV for the Be vacancy (2−), 3.92 eV for the Si vacancy (4−), 3.14 eV for the Si vacancy (3−, spin 1/2), 1.05 eV for Si on P (−), 1.06 eV for Si on As (−), 2.89 eV for the Si vacancy (2−, spin 1), 1.59 eV for the Be vacancy (−, spin 1/2), 5.14 eV for the As vacancy (3−), 5.16 eV for the P vacancy (3−), 5.27 eV for Be on As (3−), 5.36 eV for Be on P (3−), 3.95 eV for the As vacancy (2−, spin 1/2), 4.08 eV for Be on P (2−, spin 1/2), 4.23 eV for Be on As (2−, spin 1/2), 6.73 eV for interstitial As (3−), 6.78 eV for interstitial P (3−), 5.36 eV for interstitial As (2−, spin 1/2), 5.87 eV for interstitial P (2−, spin 1/2), 2.97 eV for the As vacancy (−), 3.03 eV for the P vacancy (−), 3.03 eV for the Si vacancy (−, spin 3/2), 3.65 eV for Be on P (−), 3.70 eV for interstitial P (−), 3.89 eV for Be on As (−) and 4.13 eV for interstitial As (−). Where a defect costs more at a greater charge, by these energies it never takes that charge with the Fermi level in the gap. Be on Si (2−) has 2 P at 2.19 Å and 2 As at 2.25 Å, where Si had 2 P at 2.27 Å and 2 As at 2.34 Å.", "The P vacancy (3+), the P vacancy (2+), the As vacancy (3+), the As vacancy (2+), Be on P (3+), Be on P (2+), Be on As (3+) and Be on As (2+) are left out, since each doesn't hold that charge here, and takes electrons from the valence band or from distant atoms. The P vacancy (2−) is left out, since it doesn't hold that charge here, and gives electrons to the conduction band or to distant atoms. Whether a defect holds a charge was tested only in PBEsol or r²SCAN, so a state that is left out might be held with the Fermi level between r²SCAN's band edge and HSE06's. Both limits lie beyond r²SCAN's own band edges, so such a state could pin the Fermi level sooner. A hole or an electron in a wide orbital that is made of a band's own states is taken to move with that band's edge from r²SCAN to HSE06. The formation energies above include that change, which is 0.55 eV for interstitial Si (4+), 0.27 eV for interstitial Si (3+, spin 1/2), 0.09 eV for interstitial Si (+, spin 1/2), 0.17 eV for the P vacancy (3−), 0.17 eV for the As vacancy (3−), 0.09 eV for the As vacancy (2−, spin 1/2), 0.27 eV for the Be vacancy (−, spin 1/2), 0.17 eV for interstitial As (3−), 0.09 eV for interstitial As (2−, spin 1/2) and 0.17 eV for Be on P (3−).", "Another form of this crystal is 5 meV per atom lower, so this one may be unstable to a distortion that this supercell can't hold."]}, "run_times": {"this_property": ["Our DFT code, r²SCAN single point (8 atoms, 72 k-points): 6 s on 4 vCPUs (AMD EPYC).", "Our DFT code, HSE06 single point with band energies, 2 runs (8 atoms, 5×5×5 k-mesh): 47 s (bands at 2 k-points) and 49 s (bands at 1 k-point) on 16 vCPUs (AMD EPYC).", "Our DFT code, r²SCAN single point with band energies (8 atoms, 128 k-points, bands at 4 k-points): 9 s on 4 vCPUs (AMD EPYC).", "Our DFT code, r²SCAN DFPT Γ-point phonons, permittivity and Born charges with their ground state (8 atoms, 144 k-points, 9×9×9 k-mesh for the density and further k-points of its own for the field's response): 36 s on 16 vCPUs (AMD EPYC).", "pydefect, finite-size charge corrections, 166 runs: 1 to 3 s each on 4 vCPUs (AMD EPYC), summing to 5.5 min.", "Its runs, timed or not, include those on the perfect crystal, and any on an element, but not those behind its hull of competing phases."]}}